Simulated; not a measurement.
{"formula": "Tl4Cd3F10", "space_group": "I4/mmm", "property": "spin–orbit splittings at the band edges", "method": {"name": "r²SCAN with spin–orbit coupling", "program": "dft", "known_error": "In our tests on 11 semiconductors with no atom heavier than tellurium, r²SCAN's split-off energies were typically 5% under the measured ones (in Carrier and Wei, arXiv:cond-mat/0403409), while its gaps are usually too narrow, and its spin splittings have had only one test against measurement (Sakano et al., arXiv:1205.3005)."}, "notes": ["The bands, and so the gap, were made self-consistent with spin–orbit coupling, with no atom moved.", "The crystal has an inversion, which with time reversal keeps every level twofold, so no band's spins are split.", "Coordinates of k are in the reciprocal axes of the conventional cell.", "The remaining notes are on the crystal's structure and ground state.", "Without spin–orbit coupling, the gap in r²SCAN of a halide of Tl or Pb is typically about 10% too narrow.", "With spin–orbit coupling a gap in r²SCAN is usually too narrow, so it needn't be nearer the real one than the gap without."], "values": {"r²SCAN_gap_without_the_coupling_eV": 4.16, "r²SCAN_gap_with_the_coupling_eV": 3.99, "valence_top_at": "near k = (0.47, 0, 0.97)", "conduction_bottom_at": "near k = (0.47, 0, 0.97)", "valence_spin_splitting_meV": 0, "valence_spin_splitting_coefficient_α_eV_Å": 0, "conduction_spin_splitting_meV": 0, "conduction_spin_splitting_coefficient_α_eV_Å": 0}, "structure": {"cell": {"a": 4.41, "c": 31.188}, "sites": [["Tl", "4e", 0, 0, 0.2957], ["Tl", "4e", 0, 0, 0.4304], ["Cd", "2a", 0, 0, 0], ["Cd", "4e", 0, 0, 0.1418], ["F", "4c", 0, 0.5, 0], ["F", "4e", 0, 0, 0.0707], ["F", "4e", 0, 0, 0.2126], ["F", "8g", 0, 0.5, 0.1395]], "relaxed_in": "r²SCAN", "starting_structure": "a calculated one from the Alexandria database"}, "ground_state": {"method": "r²SCAN", "program": "dft", "energy_above_hull_meV_per_atom": 15, "magnetic_order": "none"}, "notes_on_the_results": {"notes": ["Without the coupling, neither edge is a threefold level that lies clear of the other bands, so no split-off energy is given."]}, "run_times": {"this_property": ["r²SCAN+SOC single point with band energies (17 atoms, 25 k-points, with a search for the band edges over many further k-points): 11 s on 16 vCPUs (AMD EPYC)."]}}